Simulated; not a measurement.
{"pair": "Te–I", "atomic_numbers": [52, 53], "series": ["Short-range repulsion between Te and another atom", "Short-range repulsion between I and another atom"], "about": "The energy of two neutral atoms as they're pushed together, over that of the separate atoms in the same method. It sets how an ion scatters and slows in plasma etching, sputtering and implantation. Each value is that of the lowest electronic state found with the nuclei at rest. A real collision can be too fast to stay in that state, and can eject electrons, and in a solid the neighbours change the last few eV.", "method": "All-electron calculations in PySCF, spin-unrestricted, with scalar relativity (spin-free X2C), Gaussian nuclei, density fitting and no spin–orbit coupling. The basis is Dyall's uncontracted all-electron triple-zeta one, to which we added even-tempered diffuse functions, and d and f functions in its gaps. It has no counterpoise correction. Of the functionals, r²SCAN is the main one, and only ωB97M-V has a term for dispersion.", "search": "At each distance r²SCAN searched the spins and the numbers of filled σ, π, δ and φ orbitals, in the like double-zeta basis, with real orbitals and the symmetry C2v. It moved one electron at a time, tried the neighbouring distances' configurations and orbitals, and tried opposite spins on the two atoms. The other methods ranked up to twelve of its configurations within 2 eV of its lowest, in that basis. Its own lowest few and each of theirs were then run in the triple-zeta basis, where each method gives its lowest. They all start from r²SCAN's orbitals, so they can miss a state that it puts higher or lacks, as where Hartree–Fock would part the two spins further, or slide into another of the same symmetry. No solution's stability was tested, so one may be a saddle point, and too high. For each free atom, up to eight within 2 eV were run in every method. A d-block atom was also run from every high-spin filling of its s and d orbitals, and of their hybrids. Under about 100 eV, Hartree–Fock then made a like search of its own for the pair, and gives the lower of its two results. MP2 and CCSD(T) weren't run on that search's states.", "correlated_methods": "CCSD(T) is unrestricted MP2 in the triple-zeta basis, plus the difference between CCSD(T) and MP2 in the double-zeta one, without its highest empty orbitals. For the pair it's the lowest over the configurations that are lowest in r²SCAN, ωB97M-V or MP2. A run with an amplitude over 0.6 has broken down, and isn't counted, for the pair or for an atom. CCSD(T) also needs the same Hartree–Fock determinant in both bases. So under 100 eV it isn't given where a jump in the difference between their MP2 correlation energies suggests otherwise, as at about 0.2% of points. MP2 and CCSD(T) correlate the outer 33 of the 105 electrons, and are given only at distances where a gap still lies between those and the rest. In MP2 tests of four heavy pairs that freeze shallow shells, that raised the repulsion by up to 4% at 20 to 110 eV, and by up to 16% at a few eV.", "formulas": "ZBL, Kr–C and Molière aren't calculations of this pair. They're the general screened Coulomb formulas that simulators of sputtering and implantation use, with the last two on Firsov's screening length, as in SDTrimSP's manual (Mutzke et al., report IPP 2019-02).", "numerical_checks": "A sample of 89 pairs was searched again, about twice as widely. Atoms with open d shells are the hardest to search, and there is one such atom in 39 of those pairs, and two in 14. Of the sample's 1845 distances, the second search was over 0.05 eV lower at 5 (at worst by 0.08 eV, for Mg–La at 2.2 Å, or 4% of its energy of 2.11 eV), and the first at 4 (at worst by 0.12 eV, for Br–Zr at 2 Å, or 7.1% of its energy of -1.67 eV). At 24 test geometries of 12 pairs, a much finer grid, exact integrals on the same density, and dropping fewer nearly dependent functions each moved r²SCAN's repulsion by at most 0.004 eV, and at most 0.7%.", "lab_check": "This sort of pair hasn't been checked against measurements, which we have only for pairs of noble gases. Pairs of noble gases missed our check against 26 curves of 14 pairs, which were fitted to the scattering of fast beams between 1954 and 1974, and mostly come from one review (Leonas, Sov. Phys. Usp. 15, 266 (1973)). At the middles of those curves, from 0.4 to 78 eV, r²SCAN's closest approach is off by a mean 5.4% (the mark was 5%, the signed mean is +3.7% and the worst 13%), CCSD(T)'s by 5.4% and the ZBL formula's by 9.7%. In its changes between pairs, of a mean 0.61 Å, r²SCAN is off by 21% (the mark was a third), with the right sign in 219 of the 222 over 0.1 Å.", "free_atoms_in_r²SCAN": {"Te": {"spin": 2, "highest_filled_level_eV": -5.5}, "I": {"spin": 1, "highest_filled_level_eV": -7.0}}, "energies_eV": [{"distance_Å": 0.35, "r²SCAN": 9914.1, "LDA": 9886.0, "PBE0": 9908.1, "ωB97M-V": 9914.4, "Hartree–Fock": 9931.0, "ZBL": 10365.1, "Kr–C": 9485.9, "Molière": 10776.1}, {"distance_Å": 0.4, "r²SCAN": 6960.6, "LDA": 6936.6, "PBE0": 6957.0, "ωB97M-V": 6962.6, "Hartree–Fock": 6982.0, "ZBL": 7136.8, "Kr–C": 6480.1, "Molière": 7699.9}, {"distance_Å": 0.45, "r²SCAN": 5017.2, "LDA": 4993.8, "PBE0": 5013.7, "ωB97M-V": 5019.0, "Hartree–Fock": 5041.6, "ZBL": 5053.1, "Kr–C": 4546.3, "Molière": 5618.7}, {"distance_Å": 0.5, "r²SCAN": 3709.0, "LDA": 3688.7, "PBE0": 3706.6, "ωB97M-V": 3711.1, "Hartree–Fock": 3733.8, "ZBL": 3659.6, "Kr–C": 3260.7, "Molière": 4163.9}, {"distance_Å": 0.6, "r²SCAN": 2081.0, "LDA": 2064.9, "PBE0": 2080.6, "ωB97M-V": 2084.9, "Hartree–Fock": 2107.1, "ZBL": 2023.2, "Kr–C": 1767.9, "Molière": 2363.1}, {"distance_Å": 0.7, "r²SCAN": 1239.0, "LDA": 1226.4, "PBE0": 1238.8, "ωB97M-V": 1242.4, "Hartree–Fock": 1261.1, "ZBL": 1179.0, "Kr–C": 1010.8, "Molière": 1382.8}, {"distance_Å": 0.8, "r²SCAN": 790.9, "LDA": 780.7, "PBE0": 790.3, "ωB97M-V": 793.4, "Hartree–Fock": 807.4, "MP2": 795.4, "CCSD(T)": 798.4, "ZBL": 714.6, "Kr–C": 600.5, "Molière": 826.6}, {"distance_Å": 0.9, "r²SCAN": 505.6, "LDA": 497.8, "PBE0": 504.6, "ωB97M-V": 507.0, "Hartree–Fock": 516.8, "MP2": 507.4, "CCSD(T)": 509.6, "ZBL": 446.8, "Kr–C": 366.7, "Molière": 502.1}, {"distance_Å": 1.0, "r²SCAN": 325.4, "LDA": 319.4, "PBE0": 324.6, "ωB97M-V": 326.3, "Hartree–Fock": 333.1, "MP2": 325.8, "CCSD(T)": 327.4, "ZBL": 286.8, "Kr–C": 228.6, "Molière": 308.8}, {"distance_Å": 1.1, "r²SCAN": 213.8, "LDA": 209.2, "PBE0": 213.2, "ωB97M-V": 214.4, "Hartree–Fock": 219.3, "MP2": 213.4, "CCSD(T)": 214.7, "ZBL": 188.3, "Kr–C": 144.7, "Molière": 191.9}, {"distance_Å": 1.2, "r²SCAN": 143.9, "LDA": 140.2, "PBE0": 143.4, "ωB97M-V": 144.3, "Hartree–Fock": 148.2, "MP2": 143.2, "CCSD(T)": 144.3, "ZBL": 126.2, "Kr–C": 92.67, "Molière": 120.2}, {"distance_Å": 1.3, "r²SCAN": 98.6, "LDA": 95.44, "PBE0": 98.18, "ωB97M-V": 98.91, "Hartree–Fock": 102.2, "MP2": 97.75, "CCSD(T)": 98.81, "ZBL": 86.17, "Kr–C": 59.89, "Molière": 75.84}, {"distance_Å": 1.4, "r²SCAN": 68.05, "LDA": 65.3, "PBE0": 67.68, "ωB97M-V": 68.28, "Hartree–Fock": 71.21, "MP2": 67.22, "CCSD(T)": 68.2, "ZBL": 59.84, "Kr–C": 38.99, "Molière": 48.13}, {"distance_Å": 1.5, "r²SCAN": 46.8, "LDA": 44.37, "PBE0": 46.47, "ωB97M-V": 46.96, "Hartree–Fock": 49.64, "MP2": 46.04, "CCSD(T)": 46.94, "ZBL": 42.19, "Kr–C": 25.53, "Molière": 30.7}, {"distance_Å": 1.6, "r²SCAN": 31.74, "LDA": 29.59, "PBE0": 31.45, "ωB97M-V": 31.86, "Hartree–Fock": 34.32, "MP2": 31.08, "CCSD(T)": 31.89, "ZBL": 30.17, "Kr–C": 16.81, "Molière": 19.67}, {"distance_Å": 1.8, "r²SCAN": 13.39, "LDA": 11.72, "PBE0": 13.18, "ωB97M-V": 13.49, "Hartree–Fock": 15.56, "MP2": 12.96, "CCSD(T)": 13.58, "ZBL": 15.98, "Kr–C": 7.371, "Molière": 8.168}, {"distance_Å": 2.0, "r²SCAN": 4.302, "LDA": 2.985, "PBE0": 4.171, "ωB97M-V": 4.413, "Hartree–Fock": 6.188, "MP2": 4.069, "CCSD(T)": 4.544, "ZBL": 8.804, "Kr–C": 3.275, "Molière": 3.434}, {"distance_Å": 2.2, "r²SCAN": 0.059, "LDA": -1.033, "PBE0": -0.014, "ωB97M-V": 0.197, "Hartree–Fock": 1.764, "MP2": -0.021, "CCSD(T)": 0.326, "ZBL": 4.996, "Kr–C": 1.47, "Molière": 1.458}, {"distance_Å": 2.4, "r²SCAN": -1.702, "LDA": -2.651, "PBE0": -1.732, "ωB97M-V": -1.533, "Hartree–Fock": -0.116, "MP2": -1.665, "CCSD(T)": -1.425, "ZBL": 2.899, "Kr–C": 0.666, "Molière": 0.624}], "closest_approach": {"about": "The turning point of a head-on collision with that energy in the centre-of-mass frame, by interpolating each method's energies.", "values": [{"energy_eV": 1, "distance_Å": {"r²SCAN": 2.138, "LDA": 2.078, "PBE0": 2.133, "ωB97M-V": 2.146, "Hartree–Fock": 2.25, "MP2": 2.131, "CCSD(T)": 2.154, "ZBL": 2.808, "Kr–C": 2.297, "Molière": 2.289}, "formulas'_errors_in_%_of_r²SCAN's_distance": {"ZBL": 31.3, "Kr–C": 7.4, "Molière": 7.0}, "of_the_methods_but_Hartree–Fock": {"spread_in_%_of_r²SCAN's_distance": 3.5, "against_ZBL": "all stop the atoms closer together"}}, {"energy_eV": 3, "distance_Å": {"r²SCAN": 2.046, "LDA": 1.999, "PBE0": 2.042, "ωB97M-V": 2.051, "Hartree–Fock": 2.131, "MP2": 2.039, "CCSD(T)": 2.056, "ZBL": 2.387, "Kr–C": 2.022, "Molière": 2.031}, "formulas'_errors_in_%_of_r²SCAN's_distance": {"ZBL": 16.7, "Kr–C": -1.2, "Molière": -0.7}, "of_the_methods_but_Hartree–Fock": {"spread_in_%_of_r²SCAN's_distance": 2.8, "against_ZBL": "all stop the atoms closer together"}}, {"energy_eV": 10, "distance_Å": {"r²SCAN": 1.859, "LDA": 1.83, "PBE0": 1.855, "ωB97M-V": 1.861, "Hartree–Fock": 1.901, "MP2": 1.852, "CCSD(T)": 1.863, "ZBL": 1.956, "Kr–C": 1.726, "Molière": 1.754}, "formulas'_errors_in_%_of_r²SCAN's_distance": {"ZBL": 5.2, "Kr–C": -7.2, "Molière": -5.7}, "of_the_methods_but_Hartree–Fock": {"spread_in_%_of_r²SCAN's_distance": 1.8, "against_ZBL": "all stop the atoms closer together"}}, {"energy_eV": 30, "distance_Å": {"r²SCAN": 1.614, "LDA": 1.597, "PBE0": 1.612, "ωB97M-V": 1.615, "Hartree–Fock": 1.635, "MP2": 1.609, "CCSD(T)": 1.615, "ZBL": 1.602, "Kr–C": 1.462, "Molière": 1.505}, "formulas'_errors_in_%_of_r²SCAN's_distance": {"ZBL": -0.8, "Kr–C": -9.4, "Molière": -6.7}, "of_the_methods_but_Hartree–Fock": {"spread_in_%_of_r²SCAN's_distance": 1.1, "against_ZBL": "they disagree on the sign"}}, {"energy_eV": 100, "distance_Å": {"r²SCAN": 1.296, "LDA": 1.288, "PBE0": 1.295, "ωB97M-V": 1.297, "Hartree–Fock": 1.306, "MP2": 1.294, "CCSD(T)": 1.297, "ZBL": 1.26, "Kr–C": 1.183, "Molière": 1.24}, "formulas'_errors_in_%_of_r²SCAN's_distance": {"ZBL": -2.8, "Kr–C": -8.8, "Molière": -4.4}, "of_the_methods_but_Hartree–Fock": {"spread_in_%_of_r²SCAN's_distance": 0.7, "against_ZBL": "all stop the atoms farther apart"}}, {"energy_eV": 300, "distance_Å": {"r²SCAN": 1.019, "LDA": 1.015, "PBE0": 1.018, "ωB97M-V": 1.02, "Hartree–Fock": 1.025, "MP2": 1.019, "CCSD(T)": 1.02, "ZBL": 0.99, "Kr–C": 0.942, "Molière": 1.006}, "formulas'_errors_in_%_of_r²SCAN's_distance": {"ZBL": -2.9, "Kr–C": -7.5, "Molière": -1.3}, "of_the_methods_but_Hartree–Fock": {"spread_in_%_of_r²SCAN's_distance": 0.6, "against_ZBL": "all stop the atoms farther apart"}}, {"energy_eV": 1000, "distance_Å": {"r²SCAN": 0.747, "LDA": 0.744, "PBE0": 0.747, "ωB97M-V": 0.748, "Hartree–Fock": 0.751, "ZBL": 0.732, "Kr–C": 0.702, "Molière": 0.763}, "formulas'_errors_in_%_of_r²SCAN's_distance": {"ZBL": -2.0, "Kr–C": -6.0, "Molière": 2.1}, "of_the_methods_but_Hartree–Fock": {"spread_in_%_of_r²SCAN's_distance": 0.4, "against_ZBL": "all stop the atoms farther apart"}}, {"energy_eV": 3000, "distance_Å": {"r²SCAN": 0.536, "LDA": 0.535, "PBE0": 0.536, "ωB97M-V": 0.536, "Hartree–Fock": 0.537, "ZBL": 0.532, "Kr–C": 0.513, "Molière": 0.557}, "formulas'_errors_in_%_of_r²SCAN's_distance": {"ZBL": -0.6, "Kr–C": -4.2, "Molière": 4.0}, "of_the_methods_but_Hartree–Fock": {"spread_in_%_of_r²SCAN's_distance": 0.2, "against_ZBL": "all stop the atoms farther apart"}}]}, "momentum_transfer_cross_section": {"about": "The classical scattering integral of 1 − cos θ over the impact area, at that energy in the centre-of-mass frame, by our own quadrature. A calculated curve counts only where it's positive, so the pair's attraction is left out. The nuclear stopping is the energy that the moving atom loses to one at rest, integrated over the impact area, and so is that area times half its loss in a head-on collision. It's for the elements' mean masses, and leaves out electronic stopping.", "values": [{"energy_eV": 100, "area_Å²": {"r²SCAN": 6.14, "LDA": 6.05, "PBE0": 6.13, "ωB97M-V": 6.14, "Hartree–Fock": 6.24, "MP2": 6.11, "CCSD(T)": 6.14, "ZBL": 5.75, "Kr–C": 4.99, "Molière": 5.41}, "formulas'_errors_in_%_of_r²SCAN's_area": {"ZBL": -6.3, "Kr–C": -18.7, "Molière": -11.8}, "nuclear_stopping": {"Te on I": {"energy_in_the_laboratory_eV": 201, "eV_Å²": {"r²SCAN": 616.0, "ZBL": 577.0}}, "I on Te": {"energy_in_the_laboratory_eV": 199, "eV_Å²": {"r²SCAN": 612.0, "ZBL": 573.0}}}}, {"energy_eV": 300, "area_Å²": {"r²SCAN": 3.86, "LDA": 3.82, "PBE0": 3.86, "ωB97M-V": 3.87, "Hartree–Fock": 3.9, "MP2": 3.86, "CCSD(T)": 3.87, "ZBL": 3.61, "Kr–C": 3.25, "Molière": 3.66}, "formulas'_errors_in_%_of_r²SCAN's_area": {"ZBL": -6.5, "Kr–C": -15.8, "Molière": -5.3}, "nuclear_stopping": {"Te on I": {"energy_in_the_laboratory_eV": 602, "eV_Å²": {"r²SCAN": 1160.0, "ZBL": 1090.0}}, "I on Te": {"energy_in_the_laboratory_eV": 598, "eV_Å²": {"r²SCAN": 1160.0, "ZBL": 1080.0}}}}, {"energy_eV": 1000, "area_Å²": {"r²SCAN": 2.16, "LDA": 2.15, "PBE0": 2.16, "ωB97M-V": 2.17, "Hartree–Fock": 2.19, "ZBL": 2.04, "Kr–C": 1.87, "Molière": 2.19}, "formulas'_errors_in_%_of_r²SCAN's_area": {"ZBL": -5.7, "Kr–C": -13.5, "Molière": 1.1}, "nuclear_stopping": {"Te on I": {"energy_in_the_laboratory_eV": 2005, "eV_Å²": {"r²SCAN": 2170.0, "ZBL": 2040.0}}, "I on Te": {"energy_in_the_laboratory_eV": 1995, "eV_Å²": {"r²SCAN": 2160.0, "ZBL": 2030.0}}}}, {"energy_eV": 3000, "area_Å²": {"r²SCAN": 1.15, "LDA": 1.14, "PBE0": 1.15, "ωB97M-V": 1.15, "Hartree–Fock": 1.15, "ZBL": 1.12, "Kr–C": 1.04, "Molière": 1.23}, "formulas'_errors_in_%_of_r²SCAN's_area": {"ZBL": -2.3, "Kr–C": -9.5, "Molière": 7.4}, "nuclear_stopping": {"Te on I": {"energy_in_the_laboratory_eV": 6016, "eV_Å²": {"r²SCAN": 3450.0, "ZBL": 3370.0}}, "I on Te": {"energy_in_the_laboratory_eV": 5984, "eV_Å²": {"r²SCAN": 3430.0, "ZBL": 3350.0}}}}]}, "electronic_states": {"about": "In r²SCAN. The screening is the energy as a share of the bare nuclei's repulsion. The spin is the excess of electrons with one spin over those with the other, or 2S. Where S² is well over S(S + 1), the determinant mixes several spin states, and its spin needn't be the true ground state's. Other methods' spins are given where their lowest configuration's differs. A dipole is positive if the second atom's end is. The next configuration's energy is over the lowest's, and is given only where one that was run lies within 1 eV. It has to differ in its numbers of σ, π, δ or φ electrons, or of doubly filled orbitals.", "values": [{"distance_Å": 0.35, "screening": 0.0874, "electrons": "39 σ, 42 π, 20 δ, 4 φ", "spin": 3, "S²": 3.75, "highest_filled_level_eV": -2.39, "dipole_D": 0.16, "spin_in_other_methods": {"LDA": 1, "PBE0": 1, "ωB97M-V": 1}, "next_configuration_eV": 0.01, "starts_tried": 15}, {"distance_Å": 0.4, "screening": 0.0702, "electrons": "38 σ, 43 π, 20 δ, 4 φ", "spin": 3, "S²": 3.76, "highest_filled_level_eV": -3.09, "dipole_D": 1.88, "starts_tried": 17}, {"distance_Å": 0.45, "screening": 0.0569, "electrons": "38 σ, 43 π, 20 δ, 4 φ", "spin": 1, "S²": 0.75, "highest_filled_level_eV": -5.64, "dipole_D": 0.11, "starts_tried": 9}, {"distance_Å": 0.5, "screening": 0.0467, "electrons": "38 σ, 43 π, 20 δ, 4 φ", "spin": 1, "S²": 0.75, "highest_filled_level_eV": -6.18, "dipole_D": -0.03, "starts_tried": 12}, {"distance_Å": 0.6, "screening": 0.0315, "electrons": "39 σ, 44 π, 20 δ, 2 φ", "spin": 3, "S²": 3.76, "highest_filled_level_eV": -4.36, "dipole_D": 0.04, "next_configuration_eV": 0.33, "starts_tried": 25}, {"distance_Å": 0.7, "screening": 0.0219, "electrons": "40 σ, 46 π, 19 δ", "spin": 3, "S²": 3.76, "highest_filled_level_eV": -4.44, "dipole_D": 0.07, "spin_in_other_methods": {"LDA": 1}, "next_configuration_eV": 0.07, "starts_tried": 26}, {"distance_Å": 0.8, "screening": 0.0159, "electrons": "42 σ, 46 π, 17 δ", "spin": 3, "S²": 3.76, "highest_filled_level_eV": -3.59, "dipole_D": -0.37, "next_configuration_eV": 0.04, "starts_tried": 26}, {"distance_Å": 0.9, "screening": 0.0115, "electrons": "43 σ, 46 π, 16 δ", "spin": 1, "S²": 1.76, "highest_filled_level_eV": -2.72, "dipole_D": 0.2, "spin_in_other_methods": {"LDA": 3, "PBE0": 3, "ωB97M-V": 3, "Hartree–Fock": 3, "MP2": 3, "CCSD(T)": 3}, "next_configuration_eV": 0.35, "starts_tried": 20}, {"distance_Å": 1.0, "screening": 0.0082, "electrons": "42 σ, 47 π, 16 δ", "spin": 1, "S²": 0.76, "highest_filled_level_eV": -2.77, "dipole_D": 0.53, "next_configuration_eV": 0.93, "starts_tried": 15}, {"distance_Å": 1.1, "screening": 0.00593, "electrons": "42 σ, 47 π, 16 δ", "spin": 1, "S²": 0.76, "highest_filled_level_eV": -3.07, "dipole_D": 0.8, "starts_tried": 14}, {"distance_Å": 1.2, "screening": 0.00435, "electrons": "42 σ, 47 π, 16 δ", "spin": 1, "S²": 0.76, "highest_filled_level_eV": -3.31, "dipole_D": 0.98, "starts_tried": 14}, {"distance_Å": 1.3, "screening": 0.00323, "electrons": "42 σ, 47 π, 16 δ", "spin": 1, "S²": 0.76, "highest_filled_level_eV": -3.48, "dipole_D": 1.09, "starts_tried": 14}, {"distance_Å": 1.4, "screening": 0.0024, "electrons": "42 σ, 47 π, 16 δ", "spin": 1, "S²": 0.76, "highest_filled_level_eV": -3.62, "dipole_D": 1.16, "starts_tried": 10}, {"distance_Å": 1.5, "screening": 0.00177, "electrons": "42 σ, 47 π, 16 δ", "spin": 1, "S²": 0.76, "highest_filled_level_eV": -3.75, "dipole_D": 1.21, "starts_tried": 8}, {"distance_Å": 1.6, "screening": 0.00128, "electrons": "42 σ, 47 π, 16 δ", "spin": 1, "S²": 0.76, "highest_filled_level_eV": -3.87, "dipole_D": 1.23, "starts_tried": 7}, {"distance_Å": 1.8, "screening": 0.000607, "electrons": "42 σ, 47 π, 16 δ", "spin": 1, "S²": 0.76, "highest_filled_level_eV": -4.15, "dipole_D": 1.2, "starts_tried": 5}, {"distance_Å": 2.0, "screening": 0.000217, "electrons": "42 σ, 47 π, 16 δ", "spin": 1, "S²": 0.76, "highest_filled_level_eV": -4.46, "dipole_D": 1.04, "starts_tried": 5}, {"distance_Å": 2.2, "screening": 3.26e-06, "electrons": "42 σ, 47 π, 16 δ", "spin": 1, "S²": 0.76, "highest_filled_level_eV": -4.78, "dipole_D": 0.75, "starts_tried": 7}, {"distance_Å": 2.4, "screening": -0.000103, "electrons": "42 σ, 47 π, 16 δ", "spin": 1, "S²": 0.76, "highest_filled_level_eV": -5.08, "dipole_D": 0.34, "starts_tried": 9}]}, "convergence_with_the_basis": [{"distance_Å": 0.5, "r²SCAN_eV": {"double_zeta": 3760.4, "triple_zeta": 3709.0, "quadruple_zeta": 3677.2}, "triple_over_quadruple_in_%": 0.9}, {"distance_Å": 1.0, "r²SCAN_eV": {"double_zeta": 330.2, "triple_zeta": 325.4, "quadruple_zeta": 324.4}, "triple_over_quadruple_in_%": 0.3}, {"distance_Å": 1.6, "r²SCAN_eV": {"double_zeta": 32.02, "triple_zeta": 31.74, "quadruple_zeta": 31.56}, "triple_over_quadruple_in_%": 0.6}, {"distance_Å": 2.0, "r²SCAN_eV": {"double_zeta": 4.369, "triple_zeta": 4.302, "quadruple_zeta": 4.249}, "triple_over_quadruple_in_%": 1.3}], "against_VASP": {"about": "How close VASP's PAW files can come. These are other runs than those above: r²SCAN without spin and with Fermi smearing of 0.3 eV, for the pair and its atoms, so that both codes treat spin and occupations alike. The values are free energies. VASP had its PBE-made files, a cubic box of 11 Å and the stated cutoff. Its error is against PySCF with all electrons, and includes those of its frozen cores, its overlapping spheres, its cutoff and its box, and that of PySCF's basis. The box's reached 3.5% in tests with Cs, at 3 eV. VASP's error is given as a percentage only where the all-electron repulsion is over 3 eV. A null is a run that didn't converge or finish, as VASP's may not where its spheres overlap far.", "values": [{"distance_Å": 1.1, "all_electrons_eV": 213.8, "VASP_eV": {"Te and I at 400 eV": 170.9, "Te_sv_GW and I_sv_GW at 900 eV": 209.0}, "error_in_%": {"Te and I at 400 eV": -20.1, "Te_sv_GW and I_sv_GW at 900 eV": -2.2}}, {"distance_Å": 1.2, "all_electrons_eV": 143.9, "VASP_eV": {"Te and I at 400 eV": 132.7, "Te_sv_GW and I_sv_GW at 900 eV": 147.0}, "error_in_%": {"Te and I at 400 eV": -7.8, "Te_sv_GW and I_sv_GW at 900 eV": 2.2}}, {"distance_Å": 1.3, "all_electrons_eV": 98.58, "VASP_eV": {"Te and I at 400 eV": 99.81, "Te_sv_GW and I_sv_GW at 900 eV": 102.5}, "error_in_%": {"Te and I at 400 eV": 1.2, "Te_sv_GW and I_sv_GW at 900 eV": 3.9}}, {"distance_Å": 1.4, "all_electrons_eV": 68.04, "VASP_eV": {"Te and I at 400 eV": 72.39, "Te_sv_GW and I_sv_GW at 900 eV": 70.19}, "error_in_%": {"Te and I at 400 eV": 6.4, "Te_sv_GW and I_sv_GW at 900 eV": 3.2}}, {"distance_Å": 1.5, "all_electrons_eV": 46.78, "VASP_eV": {"Te and I at 400 eV": 50.37, "Te_sv_GW and I_sv_GW at 900 eV": 47.47}, "error_in_%": {"Te and I at 400 eV": 7.7, "Te_sv_GW and I_sv_GW at 900 eV": 1.5}}, {"distance_Å": 1.6, "all_electrons_eV": 31.71, "VASP_eV": {"Te and I at 400 eV": 33.81, "Te_sv_GW and I_sv_GW at 900 eV": 31.77}, "error_in_%": {"Te and I at 400 eV": 6.6, "Te_sv_GW and I_sv_GW at 900 eV": 0.2}}, {"distance_Å": 1.8, "all_electrons_eV": 13.36, "VASP_eV": {"Te and I at 400 eV": 13.79, "Te_sv_GW and I_sv_GW at 900 eV": 13.25}, "error_in_%": {"Te and I at 400 eV": 3.2, "Te_sv_GW and I_sv_GW at 900 eV": -0.8}}, {"distance_Å": 2.0, "all_electrons_eV": 4.272, "VASP_eV": {"Te and I at 400 eV": 4.332, "Te_sv_GW and I_sv_GW at 900 eV": 4.205}, "error_in_%": {"Te and I at 400 eV": 1.4, "Te_sv_GW and I_sv_GW at 900 eV": -1.6}}, {"distance_Å": 2.2, "all_electrons_eV": 0.034, "VASP_eV": {"Te and I at 400 eV": 0.024, "Te_sv_GW and I_sv_GW at 900 eV": 0.0}}, {"distance_Å": 2.4, "all_electrons_eV": -1.715, "VASP_eV": {"Te and I at 400 eV": -1.731, "Te_sv_GW and I_sv_GW at 900 eV": -1.733}}]}, "run_times": ["a free atom's levels in PySCF, in r²SCAN and then Hartree–Fock, to choose its frozen core, 2 runs (1 atoms): 5 to 10 s each on 16 vCPUs (AMD EPYC).", "all-electron runs of a free atom in PySCF: a search of its configurations in r²SCAN, and then LDA, PBE0, ωB97M-V, Hartree–Fock, MP2 and CCSD(T), 2 runs (1 atoms): 57 to 67 s each on 16 vCPUs (AMD EPYC).", "all-electron runs of the pair at each distance in PySCF: a search of its configurations in r²SCAN, and then LDA, PBE0, ωB97M-V, Hartree–Fock, MP2 and CCSD(T) (2 atoms): 4,687 s on 32 vCPUs (AMD EPYC).", "a search of the pair's configurations, in all-electron Hartree–Fock in PySCF (2 atoms): 752 s on 32 vCPUs (Intel Xeon).", "all-electron r²SCAN single points without spin in PySCF, of the pair and its atoms (2 atoms): 142 s on 16 vCPUs (AMD EPYC)."]}